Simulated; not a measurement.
{"formula": "Ga8As7P", "space_group": "F-43m", "property": "surface energy and band edges", "of": {"face": "(1 1 0)", "terminations": ["Ga4As4, with Ga4As3P at 1.99 Å beneath it as cut", "Ga4As3P, with Ga4As4 at 1.99 Å beneath it as cut"]}, "method": {"name": "r²SCAN on a slab, with HSE06 for the band edges that are marked so", "program": "dft", "known_error": "In our tests on ten faces, ionisation energies were on average 0.4 eV off in HSE06 and 0.8 in r²SCAN, and up to 1.1 and 1.7 too low (MgO), and seven faces' affinities 0.3 and 0.4 eV off on average, and up to 0.9 and 1.2; the surface energy is untested."}, "notes": ["The cut breaks 7.8 Ga–As (2.44 to 2.46 Å) and 1.1 Ga–P (2.40 Å) bonds per nm², for the two new faces together.", "The slab's two sides differ, so its energy and stress are their means, and any pair of numbers is in the order of the terminations.", "The slab is bare and stoichiometric. A learned potential (PET-OMat) chose its cut and starting positions, from which r²SCAN relaxed it, with its middle held. A reconstruction may have been missed.", "The remaining notes are on the crystal's structure and ground state.", "The gap in r²SCAN is typically 20 to 30% too narrow, by our tests."], "values": {"mean_surface_energy_J_per_m2": 0.73, "ionisation_energy_eV": [5.15, 5.15], "electron_affinity_eV": [4.04, 4.04], "ionisation_energy_hse06_eV": [5.33, 5.33], "electron_affinity_hse06_eV": [3.83, 3.83], "mean_tensile_surface_stress_averaged_over_directions_N_per_m": 0.6, "outer_atoms_move_out_from_slab_middle_A": [{"Ga": -0.45, "As": 0.24}, {"Ga": -0.43, "As": 0.25, "P": 0.08}]}, "structure": {"cell": {"a": 11.278}, "sites": [["Ga", "16e", 0.1251, 0.1251, 0.1251], ["Ga", "16e", 0.6227, 0.6227, 0.6227], ["As", "4a", 0, 0, 0], ["As", "24g", -0.0001, 0.25, 0.25], ["P", "4b", 0.5, 0.5, 0.5]], "relaxed_in": "r²SCAN", "starting_structure": "an ordered model of a disordered alloy, made by putting other elements into a structure from the Materials Project or the Crystallography Open Database and relaxing it with the learned potential PET-OMat", "slab": {"atoms": 80, "thickness_A": 19.9, "surface_cell": {"a": 7.97, "b": 11.28, "gamma": 90.0}}}, "ground_state": {"method": "r²SCAN", "program": "dft", "energy_above_hull_meV_per_atom": 3, "magnetic_order": "none"}, "run_times": {"this_property": ["The learned potential PET-OMat, first guess at the structure, which DFT may not use (16 atoms): 8 s on 4 vCPUs (AMD EPYC).", "The learned potential PET-OMat, screening and relaxations of candidate slabs, 4 runs (at most 128 atoms): from 94 s (1 face) to 2.9 min (7 faces) on 16 vCPUs (AMD EPYC), summing to 7.9 min.", "r²SCAN single point, 17 runs: from 13 s (32 atoms, 9 k-points, cell with vacuum) to 6.0 min (96 atoms, 28 k-points, cell with vacuum) on 16 vCPUs (AMD EPYC), summing to 26 min.", "r²SCAN single point, 7 runs: from 23 s (16 atoms, 36 k-points) to 2.9 min (16 atoms, 490 k-points) on 4 vCPUs (AMD EPYC), summing to 6.7 min.", "r²SCAN relaxation in a fixed cell, 4 runs (cell with vacuum): from 24 s (32 atoms, 9 k-points, 4 steps) to 1.7 min (80 atoms, 6 k-points, 5 steps) on 16 vCPUs (AMD EPYC), summing to 3.4 min.", "r²SCAN single point with band energies, 2 runs (cell with vacuum): 71 s (48 atoms, 9 k-points, bands at 16 k-points) and 2.9 min (80 atoms, 6 k-points, bands at 14 k-points) on 16 vCPUs (AMD EPYC).", "r²SCAN single point with band energies, 2 runs (16 atoms, bands at 1 k-point): 10 s (3×3×3 k-mesh) and 13 s (4×4×4 k-mesh) on 4 vCPUs (AMD EPYC).", "HSE06 single point (16 atoms, 4×4×4 k-mesh): 37 s on 16 vCPUs (AMD EPYC).", "HSE06 single point, 2 runs (4 k-points, cell with vacuum): 9.0 min (32 atoms) and 33 min (48 atoms) on 16 vCPUs (AMD EPYC).", "Together these used 23 vCPU-hours.", "These runs were for 6 cuts of its faces together."]}}